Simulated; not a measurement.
{"formula": "Nd2ThS5", "space_group": "Pnma", "property": "band gap", "method": {"name": "HSE06, without phonons or spin–orbit coupling, but for the values that name the coupling", "program": "our DFT code", "known_error": "In our tests on six semiconductors with 4f electrons in the core, HSE06's gap was narrower than the measured one, mostly an edge of absorption, by 0.35 eV on average and by up to 0.6."}, "notes": ["Real 4f levels can lie within the gap, and absorb light below it.", "The remaining notes are on the crystal's structure and ground state.", "Nd is calculated as trivalent, with its 4f electrons held in the core, so their moment and levels are left out. Its PAW file is pslibrary's, regenerated with an added f projector that was set by agreement with VASP.", "The ground state's values with spin–orbit coupling are our DFT code's without it, plus the changes that VASP finds in r²SCAN, since our DFT code can't add it with our PAW files that hold 4f electrons in the core."], "values": {"band_gap_eV": 2.24, "gap_type": "direct", "valence_top_at": "Γ", "conduction_bottom_at": "Γ", "least_direct_gap_eV": 2.24, "band_gap_with_spin_orbit_eV": 2.16, "least_direct_gap_with_spin_orbit_eV": 2.16}, "structure": {"cell": {"a": 12.113, "b": 8.243, "c": 7.583}, "sites": [["Nd", "8d", 0.1783, 0.0005, 0.0172], ["Th", "4c", 0.4912, 0.25, 0.0754], ["S", "4c", 0.2165, 0.25, 0.2986], ["S", "4c", 0.3141, 0.25, 0.8265], ["S", "4c", 0.4988, 0.25, 0.4583], ["S", "8d", 0.1011, 0.0423, 0.6607]], "relaxed_in": "r²SCAN", "starting_structure": "a calculated one from the Materials Project"}, "ground_state": {"method": "r²SCAN", "program": "our DFT code", "energy_above_hull_meV_per_atom": 0, "band_gap_eV": 1.76, "band_gap_with_spin_orbit_eV": 1.68, "magnetic_order_without_4f_moments": "none"}, "notes_on_the_results": {"notes": ["The gap with spin–orbit coupling is HSE06's, less the 0.08 eV that the coupling takes from the gap in VASP's r²SCAN on this structure. That is only an estimate. The least direct gap with it is estimated in the same way. The coupling can't be added in our DFT code, since our PAW files with 4f electrons in the core are only scalar-relativistic."]}, "run_times": {"this_property": ["Our DFT code, HSE06 single point with band energies (32 atoms, 18 k-points, bands at 6 k-points): 8.1 min on 32 vCPUs (AMD EPYC)."]}}